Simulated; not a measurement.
{"formula": "Mg2Pd8Sn", "space_group": "C2/m", "property": "electric field gradients and quadrupole couplings", "method": {"name": "r²SCAN", "program": "our DFT code", "known_error": "In our tests on 74 crystals, 83 quadrupole couplings of various elements lay typically 10% from the measured ones, and within 25% four times in five, though small ones can be far off."}, "notes": ["The gradients are for atoms at rest. Vzz is the tensor's principal value of largest size. A coupling is the size of eQVzz/h, for the isotope's tabulated quadrupole moment Q (Stone, IAEA, INDC(NDS)-0833, 2021). A site's number counts its element's sites in the structure's order.", "Spin–orbit coupling is left out, which can move the gradients at and beside Sn. In our tests it moved some heavy elements' by next to nothing, and Bi's in Bi₂Se₃ by over half."], "caution": "Some of these results are doubtful; see the notes after them.", "values": {"sites": {"Mg": {"Vzz_1e21_V_per_m2": -0.33, "asymmetry": 0.38, "Vzz_axis": "at 25° to its shortest bond (to Pd)", "isotope": "25Mg", "quadrupole_coupling_size_MHz": 1.59, "highest_NQR_line_MHz": 0.463}, "Pd1": {"Vzz_1e21_V_per_m2": 2.97, "asymmetry": 0.68, "isotope": "105Pd", "quadrupole_coupling_size_MHz": 47.4, "highest_NQR_line_MHz": 13.2}, "Pd2": {"Vzz_1e21_V_per_m2": 3.45, "asymmetry": 0.41, "isotope": "105Pd", "quadrupole_coupling_size_MHz": 55.0, "highest_NQR_line_MHz": 16.0}, "Pd3": {"Vzz_1e21_V_per_m2": -5.44, "asymmetry": 0.73, "isotope": "105Pd", "quadrupole_coupling_size_MHz": 86.9, "highest_NQR_line_MHz": 24.0}, "Pd4": {"Vzz_1e21_V_per_m2": -3.67, "asymmetry": 0.88, "isotope": "105Pd", "quadrupole_coupling_size_MHz": 58.5, "highest_NQR_line_MHz": 15.8}, "Sn": {"Vzz_1e21_V_per_m2": -6.16, "asymmetry": 0.67}}}, "structure": {"cell": {"a": 14.115, "b": 4.081, "c": 6.163, "beta": 105.18}, "sites": [["Mg", "4i", 0.2788, 0, 0.3472], ["Pd", "4i", 0.095, 0, 0.458], ["Pd", "4i", 0.1785, 0, 0.9144], ["Pd", "4i", 0.3545, 0, 0.8038], ["Pd", "4i", 0.4587, 0, 0.2716], ["Sn", "2a", 0, 0, 0]], "relaxed_in": "r²SCAN", "starting_structure": "a calculated one from the Alexandria database"}, "ground_state": {"method": "r²SCAN", "program": "our DFT code", "energy_above_hull_meV_per_atom": 21, "magnetic_order": "none"}, "notes_on_the_results": {"notes": ["The gradient at Pd1, Pd2, Pd3 and Pd4 is what is left of large parts that cancel. In our repeats of gradients over 0.3 × 10²¹ V/m² that passed our other checks, our DFT code's and VASP's sizes differed by over a quarter at 3 of 36 sites of Pd and 12 of 55 of Pt.", "At Pd1, Pd2, Pd3, Pd4 and Sn, a coarser mesh of k-points may change the gradient by up to a quarter, or by 0.04 × 10²¹ V/m² where it is small.", "Where the asymmetry is near 1, Vzz's sign and axis say little."]}, "run_times": {"this_property": ["Our DFT code, r²SCAN single point with electric field gradients, 2 runs (11 atoms): 16 s (576 k-points) and 27 s (1,280 k-points) on 16 vCPUs (AMD EPYC)."]}}